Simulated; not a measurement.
{"series": "dissociative adsorption, as the cover of the other sites changes (reaction: SiHCl₃(g) → SiCl₃* + H*; crystal: Si; face: (001)-2×1; at the two atoms of one dimer (bare Si and bare Si))", "what_changes": "the cover of the other sites", "about": "These values are gathered from the members' own records, and the series may have further members that aren't given here. A pair of members is compared in the methods that have both. The methods disagree on it if two put it in opposite orders, each by more than any stated margin, and it's otherwise too close to tell if one is within that margin. Signs are counted likewise. A percentage is null where the mean size is within the margin. Agreement between methods doesn't show that they're right.", "quantities": [{"quantity": "the barrier from the lowest earlier minimum on the surface to the saddle, in eV", "methods_and_checks": [{"for": ["H"], "about": "Plane-wave PAW DFT on slabs in the DFT code, with no zero-point terms. A learned potential proposed the structures, r²SCAN+rVV10 converged them, and any other method is a single point on those. This sort of step missed our check against measurements. Against 3 measured activation energies of hydrides' and HCl's sticking on Si(001) and Ge(001), with zero-point terms added and the lowest of our mechanisms for each, r²SCAN+rVV10 was off by 0.33 eV on average (98% of their mean size), and too low in each. On the same structures the error was 0.26 eV (77%) in HSE06-D3(BJ), 0.21 eV (62%) in rev-vdW-DF2, 0.19 eV (57%) in RPBE. An apparent activation energy of sticking is only a rough measure of the saddle's energy from the gas. RPBE has no dispersion term, so can put a state that dispersion binds, as it does a large adsorbed molecule, far too high. The methods' agreement is therefore also counted without it. A value “on a cluster” is a hybrid's on the slab, corrected to the named method on a cluster that is cut from it, and so isn't independent of that hybrid's."}, {"for": ["none"], "about": "Plane-wave PAW DFT on slabs in the DFT code, with no zero-point terms. A learned potential proposed the structures, r²SCAN+rVV10 converged them, and any other method is a single point on those. This sort of step missed our check against measurements. Against 3 measured activation energies of hydrides' and HCl's sticking on Si(001) and Ge(001), with zero-point terms added and the lowest of our mechanisms for each, r²SCAN+rVV10 was off by 0.33 eV on average (98% of their mean size), and too low in each. On the same structures the error was 0.26 eV (77%) in HSE06-D3(BJ), 0.21 eV (62%) in rev-vdW-DF2, 0.19 eV (57%) in RPBE. An apparent activation energy of sticking is only a rough measure of the saddle's energy from the gas. RPBE has no dispersion term, so can put a state that dispersion binds, as it does a large adsorbed molecule, far too high. The methods' agreement is therefore also counted without it."}], "members": [{"member": "H", "r²SCAN+rVV10": 0.32, "HSE06-D3(BJ)": 0.29, "rev-vdW-DF2": 0.36, "RPBE": 0.53, "ωB97M-V on a cluster": 0.44}, {"member": "none", "r²SCAN+rVV10": 0.33, "HSE06-D3(BJ)": 0.3, "rev-vdW-DF2": 0.35, "RPBE": 0.44}], "agreement": {"margin": 0.03, "all methods but RPBE and ωB97M-V on a cluster": {"on_each_member's_sign": {"agree": 2, "disagree": 0}, "on_each_pair's_order": {"agree": 0, "disagree": 0, "too_close_to_tell": 1}}, "all methods": {"on_each_member's_sign": {"agree": 2, "disagree": 0}, "on_each_pair's_order": {"agree": 0, "disagree": 0, "too_close_to_tell": 1}}, "HSE06-D3(BJ) against r²SCAN+rVV10": {"on_each_member's_sign": {"agree": 2, "disagree": 0}, "on_each_pair's_order": {"agree": 0, "disagree": 0, "too_close_to_tell": 1}, "mean_difference": -0.03, "mean_absolute_difference_as_percent_of_the_mean_size": 9.2, "mean_absolute_difference_in_changes_between_members_as_percent_of_their_mean_size": null}, "rev-vdW-DF2 against r²SCAN+rVV10": {"on_each_member's_sign": {"agree": 2, "disagree": 0}, "on_each_pair's_order": {"agree": 0, "disagree": 0, "too_close_to_tell": 1}, "mean_difference": 0.03, "mean_absolute_difference_as_percent_of_the_mean_size": 9.2, "mean_absolute_difference_in_changes_between_members_as_percent_of_their_mean_size": null}, "RPBE against r²SCAN+rVV10": {"on_each_member's_sign": {"agree": 2, "disagree": 0}, "on_each_pair's_order": {"agree": 0, "disagree": 0, "too_close_to_tell": 1}, "mean_difference": 0.16, "mean_absolute_difference_as_percent_of_the_mean_size": 49.2, "mean_absolute_difference_in_changes_between_members_as_percent_of_their_mean_size": null}}}, {"quantity": "the largest rise on the whole way from the reactants to the products, any desorption included, in eV", "methods_and_checks": [{"for": ["H"], "about": "Plane-wave PAW DFT on slabs in the DFT code, with no zero-point terms. A learned potential proposed the structures, r²SCAN+rVV10 converged them, and any other method is a single point on those. This sort of step missed our check against measurements. Against 3 measured activation energies of hydrides' and HCl's sticking on Si(001) and Ge(001), with zero-point terms added and the lowest of our mechanisms for each, r²SCAN+rVV10 was off by 0.33 eV on average (98% of their mean size), and too low in each. On the same structures the error was 0.26 eV (77%) in HSE06-D3(BJ), 0.21 eV (62%) in rev-vdW-DF2, 0.19 eV (57%) in RPBE. An apparent activation energy of sticking is only a rough measure of the saddle's energy from the gas. RPBE has no dispersion term, so can put a state that dispersion binds, as it does a large adsorbed molecule, far too high. The methods' agreement is therefore also counted without it. A value “on a cluster” is a hybrid's on the slab, corrected to the named method on a cluster that is cut from it, and so isn't independent of that hybrid's."}, {"for": ["none"], "about": "Plane-wave PAW DFT on slabs in the DFT code, with no zero-point terms. A learned potential proposed the structures, r²SCAN+rVV10 converged them, and any other method is a single point on those. This sort of step missed our check against measurements. Against 3 measured activation energies of hydrides' and HCl's sticking on Si(001) and Ge(001), with zero-point terms added and the lowest of our mechanisms for each, r²SCAN+rVV10 was off by 0.33 eV on average (98% of their mean size), and too low in each. On the same structures the error was 0.26 eV (77%) in HSE06-D3(BJ), 0.21 eV (62%) in rev-vdW-DF2, 0.19 eV (57%) in RPBE. An apparent activation energy of sticking is only a rough measure of the saddle's energy from the gas. RPBE has no dispersion term, so can put a state that dispersion binds, as it does a large adsorbed molecule, far too high. The methods' agreement is therefore also counted without it."}], "members": [{"member": "H", "r²SCAN+rVV10": 0.32, "HSE06-D3(BJ)": 0.29, "rev-vdW-DF2": 0.36, "RPBE": 0.68, "ωB97M-V on a cluster": 0.44}, {"member": "none", "r²SCAN+rVV10": 0.33, "HSE06-D3(BJ)": 0.3, "rev-vdW-DF2": 0.35, "RPBE": 0.6}], "agreement": {"margin": 0.03, "all methods but RPBE and ωB97M-V on a cluster": {"on_each_member's_sign": {"agree": 2, "disagree": 0}, "on_each_pair's_order": {"agree": 0, "disagree": 0, "too_close_to_tell": 1}}, "all methods": {"on_each_member's_sign": {"agree": 2, "disagree": 0}, "on_each_pair's_order": {"agree": 0, "disagree": 0, "too_close_to_tell": 1}}, "HSE06-D3(BJ) against r²SCAN+rVV10": {"on_each_member's_sign": {"agree": 2, "disagree": 0}, "on_each_pair's_order": {"agree": 0, "disagree": 0, "too_close_to_tell": 1}, "mean_difference": -0.03, "mean_absolute_difference_as_percent_of_the_mean_size": 9.2, "mean_absolute_difference_in_changes_between_members_as_percent_of_their_mean_size": null}, "rev-vdW-DF2 against r²SCAN+rVV10": {"on_each_member's_sign": {"agree": 2, "disagree": 0}, "on_each_pair's_order": {"agree": 0, "disagree": 0, "too_close_to_tell": 1}, "mean_difference": 0.03, "mean_absolute_difference_as_percent_of_the_mean_size": 9.2, "mean_absolute_difference_in_changes_between_members_as_percent_of_their_mean_size": null}, "RPBE against r²SCAN+rVV10": {"on_each_member's_sign": {"agree": 2, "disagree": 0}, "on_each_pair's_order": {"agree": 0, "disagree": 0, "too_close_to_tell": 1}, "mean_difference": 0.315, "mean_absolute_difference_as_percent_of_the_mean_size": 96.9, "mean_absolute_difference_in_changes_between_members_as_percent_of_their_mean_size": null}}}, {"quantity": "the saddle's energy from the gas, in eV", "methods_and_checks": [{"for": ["H"], "about": "Plane-wave PAW DFT on slabs in the DFT code, with no zero-point terms. A learned potential proposed the structures, r²SCAN+rVV10 converged them, and any other method is a single point on those. This sort of step missed our check against measurements. Against 3 measured activation energies of hydrides' and HCl's sticking on Si(001) and Ge(001), with zero-point terms added and the lowest of our mechanisms for each, r²SCAN+rVV10 was off by 0.33 eV on average (98% of their mean size), and too low in each. On the same structures the error was 0.26 eV (77%) in HSE06-D3(BJ), 0.21 eV (62%) in rev-vdW-DF2, 0.19 eV (57%) in RPBE. An apparent activation energy of sticking is only a rough measure of the saddle's energy from the gas. RPBE has no dispersion term, so can put a state that dispersion binds, as it does a large adsorbed molecule, far too high. The methods' agreement is therefore also counted without it. A value “on a cluster” is a hybrid's on the slab, corrected to the named method on a cluster that is cut from it, and so isn't independent of that hybrid's."}, {"for": ["none"], "about": "Plane-wave PAW DFT on slabs in the DFT code, with no zero-point terms. A learned potential proposed the structures, r²SCAN+rVV10 converged them, and any other method is a single point on those. This sort of step missed our check against measurements. Against 3 measured activation energies of hydrides' and HCl's sticking on Si(001) and Ge(001), with zero-point terms added and the lowest of our mechanisms for each, r²SCAN+rVV10 was off by 0.33 eV on average (98% of their mean size), and too low in each. On the same structures the error was 0.26 eV (77%) in HSE06-D3(BJ), 0.21 eV (62%) in rev-vdW-DF2, 0.19 eV (57%) in RPBE. An apparent activation energy of sticking is only a rough measure of the saddle's energy from the gas. RPBE has no dispersion term, so can put a state that dispersion binds, as it does a large adsorbed molecule, far too high. The methods' agreement is therefore also counted without it."}], "members": [{"member": "H", "r²SCAN+rVV10": -0.04, "HSE06-D3(BJ)": -0.23, "rev-vdW-DF2": -0.01, "RPBE": 0.68, "ωB97M-V on a cluster": -0.05}, {"member": "none", "r²SCAN+rVV10": -0.08, "HSE06-D3(BJ)": -0.24, "rev-vdW-DF2": -0.04, "RPBE": 0.6}], "agreement": {"margin": 0.03, "all methods but RPBE and ωB97M-V on a cluster": {"on_each_member's_sign": {"agree": 1, "disagree": 0, "too_close_to_tell": 1}, "on_each_pair's_order": {"agree": 0, "disagree": 0, "too_close_to_tell": 1}}, "all methods": {"on_each_member's_sign": {"agree": 0, "disagree": 2}, "on_each_pair's_order": {"agree": 0, "disagree": 0, "too_close_to_tell": 1}}, "HSE06-D3(BJ) against r²SCAN+rVV10": {"on_each_member's_sign": {"agree": 2, "disagree": 0}, "on_each_pair's_order": {"agree": 0, "disagree": 0, "too_close_to_tell": 1}, "mean_difference": -0.175, "mean_absolute_difference_as_percent_of_the_mean_size": 291.7, "mean_absolute_difference_in_changes_between_members_as_percent_of_their_mean_size": 75.0}, "rev-vdW-DF2 against r²SCAN+rVV10": {"on_each_member's_sign": {"agree": 1, "disagree": 0, "too_close_to_tell": 1}, "on_each_pair's_order": {"agree": 0, "disagree": 0, "too_close_to_tell": 1}, "mean_difference": 0.035, "mean_absolute_difference_as_percent_of_the_mean_size": 58.3, "mean_absolute_difference_in_changes_between_members_as_percent_of_their_mean_size": 25.0}, "RPBE against r²SCAN+rVV10": {"on_each_member's_sign": {"agree": 0, "disagree": 2}, "on_each_pair's_order": {"agree": 1, "disagree": 0}, "mean_difference": 0.7, "mean_absolute_difference_as_percent_of_the_mean_size": 1166.7, "mean_absolute_difference_in_changes_between_members_as_percent_of_their_mean_size": 100.0}}}, {"quantity": "the adsorption energy, in eV", "methods_and_checks": [{"for": ["H"], "about": "Plane-wave PAW DFT on slabs in the DFT code, with no zero-point terms. A learned potential proposed the structures, r²SCAN+rVV10 converged them, and any other method is a single point on those. This sort of step missed our check against measurements. Against 3 measured activation energies of hydrides' and HCl's sticking on Si(001) and Ge(001), with zero-point terms added and the lowest of our mechanisms for each, r²SCAN+rVV10 was off by 0.33 eV on average (98% of their mean size), and too low in each. On the same structures the error was 0.26 eV (77%) in HSE06-D3(BJ), 0.21 eV (62%) in rev-vdW-DF2, 0.19 eV (57%) in RPBE. An apparent activation energy of sticking is only a rough measure of the saddle's energy from the gas. RPBE has no dispersion term, so can put a state that dispersion binds, as it does a large adsorbed molecule, far too high. The methods' agreement is therefore also counted without it. A value “on a cluster” is a hybrid's on the slab, corrected to the named method on a cluster that is cut from it, and so isn't independent of that hybrid's."}, {"for": ["none"], "about": "Plane-wave PAW DFT on slabs in the DFT code, with no zero-point terms. A learned potential proposed the structures, r²SCAN+rVV10 converged them, and any other method is a single point on those. This sort of step missed our check against measurements. Against 3 measured activation energies of hydrides' and HCl's sticking on Si(001) and Ge(001), with zero-point terms added and the lowest of our mechanisms for each, r²SCAN+rVV10 was off by 0.33 eV on average (98% of their mean size), and too low in each. On the same structures the error was 0.26 eV (77%) in HSE06-D3(BJ), 0.21 eV (62%) in rev-vdW-DF2, 0.19 eV (57%) in RPBE. An apparent activation energy of sticking is only a rough measure of the saddle's energy from the gas. RPBE has no dispersion term, so can put a state that dispersion binds, as it does a large adsorbed molecule, far too high. The methods' agreement is therefore also counted without it."}], "members": [{"member": "H", "r²SCAN+rVV10": -0.36, "HSE06-D3(BJ)": -0.52, "rev-vdW-DF2": -0.37, "RPBE": 0.15, "ωB97M-V on a cluster": -0.5}, {"member": "none", "r²SCAN+rVV10": -0.41, "HSE06-D3(BJ)": -0.54, "rev-vdW-DF2": -0.4, "RPBE": 0.15}], "agreement": {"margin": 0.03, "all methods but RPBE and ωB97M-V on a cluster": {"on_each_member's_sign": {"agree": 2, "disagree": 0}, "on_each_pair's_order": {"agree": 0, "disagree": 0, "too_close_to_tell": 1}}, "all methods": {"on_each_member's_sign": {"agree": 0, "disagree": 2}, "on_each_pair's_order": {"agree": 0, "disagree": 0, "too_close_to_tell": 1}}, "HSE06-D3(BJ) against r²SCAN+rVV10": {"on_each_member's_sign": {"agree": 2, "disagree": 0}, "on_each_pair's_order": {"agree": 0, "disagree": 0, "too_close_to_tell": 1}, "mean_difference": -0.145, "mean_absolute_difference_as_percent_of_the_mean_size": 37.7, "mean_absolute_difference_in_changes_between_members_as_percent_of_their_mean_size": 60.0}, "rev-vdW-DF2 against r²SCAN+rVV10": {"on_each_member's_sign": {"agree": 2, "disagree": 0}, "on_each_pair's_order": {"agree": 0, "disagree": 0, "too_close_to_tell": 1}, "mean_difference": 0.0, "mean_absolute_difference_as_percent_of_the_mean_size": 2.6, "mean_absolute_difference_in_changes_between_members_as_percent_of_their_mean_size": 40.0}, "RPBE against r²SCAN+rVV10": {"on_each_member's_sign": {"agree": 0, "disagree": 2}, "on_each_pair's_order": {"agree": 0, "disagree": 0, "too_close_to_tell": 1}, "mean_difference": 0.535, "mean_absolute_difference_as_percent_of_the_mean_size": 139.0, "mean_absolute_difference_in_changes_between_members_as_percent_of_their_mean_size": 100.0}}}, {"quantity": "the reaction energy, in eV", "methods_and_checks": [{"for": ["H"], "about": "Plane-wave PAW DFT on slabs in the DFT code, with no zero-point terms. A learned potential proposed the structures, r²SCAN+rVV10 converged them, and any other method is a single point on those. This sort of step missed our check against measurements. Against 3 measured activation energies of hydrides' and HCl's sticking on Si(001) and Ge(001), with zero-point terms added and the lowest of our mechanisms for each, r²SCAN+rVV10 was off by 0.33 eV on average (98% of their mean size), and too low in each. On the same structures the error was 0.26 eV (77%) in HSE06-D3(BJ), 0.21 eV (62%) in rev-vdW-DF2, 0.19 eV (57%) in RPBE. An apparent activation energy of sticking is only a rough measure of the saddle's energy from the gas. RPBE has no dispersion term, so can put a state that dispersion binds, as it does a large adsorbed molecule, far too high. The methods' agreement is therefore also counted without it. A value “on a cluster” is a hybrid's on the slab, corrected to the named method on a cluster that is cut from it, and so isn't independent of that hybrid's."}, {"for": ["none"], "about": "Plane-wave PAW DFT on slabs in the DFT code, with no zero-point terms. A learned potential proposed the structures, r²SCAN+rVV10 converged them, and any other method is a single point on those. This sort of step missed our check against measurements. Against 3 measured activation energies of hydrides' and HCl's sticking on Si(001) and Ge(001), with zero-point terms added and the lowest of our mechanisms for each, r²SCAN+rVV10 was off by 0.33 eV on average (98% of their mean size), and too low in each. On the same structures the error was 0.26 eV (77%) in HSE06-D3(BJ), 0.21 eV (62%) in rev-vdW-DF2, 0.19 eV (57%) in RPBE. An apparent activation energy of sticking is only a rough measure of the saddle's energy from the gas. RPBE has no dispersion term, so can put a state that dispersion binds, as it does a large adsorbed molecule, far too high. The methods' agreement is therefore also counted without it."}], "members": [{"member": "H", "r²SCAN+rVV10": -2.56, "HSE06-D3(BJ)": -2.75, "rev-vdW-DF2": -2.38, "RPBE": -1.58, "ωB97M-V on a cluster": -2.68}, {"member": "none", "r²SCAN+rVV10": -2.48, "HSE06-D3(BJ)": -2.65, "rev-vdW-DF2": -2.3, "RPBE": -1.53}], "agreement": {"margin": 0.03, "all methods but RPBE and ωB97M-V on a cluster": {"on_each_member's_sign": {"agree": 2, "disagree": 0}, "on_each_pair's_order": {"agree": 1, "disagree": 0}}, "all methods": {"on_each_member's_sign": {"agree": 2, "disagree": 0}, "on_each_pair's_order": {"agree": 1, "disagree": 0}}, "HSE06-D3(BJ) against r²SCAN+rVV10": {"on_each_member's_sign": {"agree": 2, "disagree": 0}, "on_each_pair's_order": {"agree": 1, "disagree": 0}, "mean_difference": -0.18, "mean_absolute_difference_as_percent_of_the_mean_size": 7.1, "mean_absolute_difference_in_changes_between_members_as_percent_of_their_mean_size": 25.0}, "rev-vdW-DF2 against r²SCAN+rVV10": {"on_each_member's_sign": {"agree": 2, "disagree": 0}, "on_each_pair's_order": {"agree": 1, "disagree": 0}, "mean_difference": 0.18, "mean_absolute_difference_as_percent_of_the_mean_size": 7.1, "mean_absolute_difference_in_changes_between_members_as_percent_of_their_mean_size": 0.0}, "RPBE against r²SCAN+rVV10": {"on_each_member's_sign": {"agree": 2, "disagree": 0}, "on_each_pair's_order": {"agree": 1, "disagree": 0}, "mean_difference": 0.965, "mean_absolute_difference_as_percent_of_the_mean_size": 38.3, "mean_absolute_difference_in_changes_between_members_as_percent_of_their_mean_size": 37.5}}}]}